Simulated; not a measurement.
{"formula": "K5SbO5", "space_group": "C2", "property": "Bader charges", "method": {"name": "r²SCAN, with Bader's analysis of the density", "program": "our DFT code", "known_error": "In our tests on over 100 crystals, our DFT code's and VASP's mean charges of an element differed by 0.01 e in the median, and by about 0.3 e at most, in perchlorates, where our DFT code's match a calculation with all the electrons."}, "notes": ["A Bader charge is not an oxidation state: in a salt it's usually smaller, and in an alloy it also counts how the atoms share the space.", "Our own script averages the atoms' charges, and gives any maximum of the density on a bond between two like atoms of a non-metal or metalloid to those atoms.", "The values leave out spin–orbit coupling.", "The remaining notes are on the crystal's structure and ground state.", "The gap in r²SCAN is typically 20 to 30% too narrow, by our tests."], "caution": "The crystal's structure or ground state is in some doubt; see the notes after the results.", "values": {"mean_charges_e": {"K": 0.82, "Sb": 2.79, "O": -1.37}, "mean_basin_volumes_Å3": {"K": 20.5, "Sb": 11.8, "O": 17.9}}, "structure": {"cell": {"a": 11.565, "b": 5.496, "c": 7.061, "beta": 110.84}, "sites": [["K", "2a", 0, 0, 0], ["K", "4c", 0.1653, 0.4708, 0.3368], ["K", "4c", 0.1955, 0.4754, 0.8067], ["Sb", "2b", 0, 0.0107, 0.5], ["O", "2b", 0, 0.3608, 0.5], ["O", "4c", 0.1244, 0.9424, 0.3728], ["O", "4c", 0.1347, 0.9577, 0.773]], "relaxed_in": "r²SCAN", "starting_structure": "a calculated one from the Open Quantum Materials Database"}, "ground_state": {"method": "r²SCAN", "program": "our DFT code", "energy_above_hull_meV_per_atom": 57, "magnetic_order": "none"}, "notes_on_the_results": {"notes": ["The basins leave out 3% of the cell, where the density is under 0.001 electrons per bohr³.", "The remaining notes are on the crystal's structure and ground state.", "The crystal lies 57 meV per atom above another structure of this formula, one built by analogy with a form of Na₅TaO₅, in space group C2/c."]}, "run_times": {"this_property": ["Our DFT code, r²SCAN single point with Bader charges (11 atoms, 240 k-points): 36 s on 4 vCPUs (Intel Xeon)."]}}